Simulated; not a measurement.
{"formula": "Ba2CuZn3Ge4", "space_group": "P-4m2", "property": "Bader charges", "method": {"name": "r²SCAN, with Bader's analysis of the density", "program": "our DFT code", "known_error": "In our tests on over 100 crystals, our DFT code's and VASP's mean charges of an element differed by 0.01 e in the median, and by about 0.3 e at most, in perchlorates, where our DFT code's match a calculation with all the electrons."}, "notes": ["Sites are numbered by element in the order of the structure's list, and are given only where an element's atoms differ by 0.05 e or more.", "A Bader charge is not an oxidation state: in a salt it's usually smaller, and in an alloy it also counts how the atoms share the space.", "Our own script averages the atoms' charges, and gives any maximum of the density on a bond between two like atoms of a non-metal or metalloid to those atoms.", "Electrons between the atoms, as in an electride, count as an atom's unless the density has a maximum there."], "structure": {"cell": {"a": 4.47, "c": 10.601}, "sites": [["Ba", "2g", 0, 0.5, 0.2453], ["Cu", "1a", 0, 0, 0], ["Zn", "1b", 0.5, 0.5, 0], ["Zn", "2g", 0, 0.5, 0.6317], ["Ge", "1c", 0.5, 0.5, 0.5], ["Ge", "1d", 0, 0, 0.5], ["Ge", "2g", 0, 0.5, 0.8774]], "relaxed_in": "r²SCAN", "starting_structure": "a calculated one from the Alexandria database"}, "values": {"mean_charges_e": {"Ba": 1.23, "Cu": -0.11, "Zn": 0.07, "Ge": -0.64}, "charges_of_unlike_sites_e": {"Zn1": 0.15, "Zn2": 0.02, "Ge1": -0.53, "Ge2": -0.51, "Ge3": -0.75}, "mean_basin_volumes_Å3": {"Ba": 25.2, "Cu": 16.6, "Zn": 16.7, "Ge": 23.7}}, "ground_state": {"method": "r²SCAN", "program": "our DFT code", "energy_above_hull_meV_per_atom": 45, "magnetic_order": "none"}, "run_times": {"this_property": ["Our DFT code, r²SCAN single point with Bader charges (10 atoms, 432 k-points): 51 s on 4 vCPUs (AMD EPYC)."]}}